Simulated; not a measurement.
{"formula": "C6H2Cl4", "space_group": "P2_1/c", "property": "orbital make-up of the electronic states", "method": {"name": "r²SCAN+rVV10, with Löwdin's projections of the states", "program": "our DFT code", "known_error": "In our tests on 61 crystals, our DFT code and VASP agreed within 0.05 eV on a centre and 1 point on a share nine times in ten, but another choice of orbitals often changes a share by 10 to 60% of itself, and typically moves a centre by 0.1 eV, or by 0.3 for an early metal's d and 0.7 for a metal's p."}, "notes": ["Our DFT code projects the states on free atoms' orbitals, made orthogonal by Löwdin's method, and our own script averages over energy, so counts and shares are approximate.", "A shell's centre is the mean energy of the middle 80% of its filled states, over all its element's atoms, and its marks are the means around their 10% and 90% points. Its count includes its share of the bonds, so a formally empty shell has one too.", "Energies are from the valence-band top, and states are counted down to −12 eV, or −17 for C 2p and Cl 3p. A shell may have gaps between its marks, so its centre is a mean and needn't be a level. Weight in a distant band can pull a mark far out, and the centre too.", "The shares of the highest filled and the lowest empty state are means over any states that are degenerate with them. Those within 0.3 eV can differ, since a flatter band nearby can outweigh that state.", "The rest of the states lies in shells that aren't named, such as most elements' outer s, or in no orbital, as between the atoms.", "The remaining notes are on the crystal's structure and ground state.", "In a crystal of molecules, the gap in r²SCAN+rVV10 was typically 35 to 45% narrower than by G₀W₀ in our tests."], "structure": {"cell": {"a": 3.723, "b": 10.341, "c": 9.65, "beta": 102.61}, "sites": [["C", "4e", 0.0088, 0.1285, 0.0432], ["C", "4e", 0.1897, 0.5938, 0.5908], ["C", "4e", 0.1986, 0.0343, 0.1344], ["H", "4e", 0.3375, 0.6667, 0.6613], ["Cl", "4e", 0.0179, 0.2117, 0.5936], ["Cl", "4e", 0.4457, 0.0742, 0.3012]], "relaxed_in": "r²SCAN+rVV10", "starting_structure": "a measured one, of the deuterated compound, from the Crystallography Open Database"}, "values": {"filled_shells": {"C 2p": {"electrons_per_atom": 2.9, "centre_eV": null, "lower_mark_eV": null, "upper_mark_eV": -1.1}, "H 1s": {"electrons_per_atom": 0.7, "centre_eV": -6.13, "lower_mark_eV": -10.4, "upper_mark_eV": -4.1}, "Cl 3p": {"electrons_per_atom": 5.1, "centre_eV": -3.28, "lower_mark_eV": -6.7, "upper_mark_eV": -1.4}}, "shares_within_0.3_eV_of_the_valence_band_top_percent": {"C 2p": 54, "Cl 3p": 45, "the rest": 1}, "shares_within_0.3_eV_of_the_conduction_band_bottom_percent": {"C 2p": 85, "Cl 3p": 5, "the rest": 9}, "shares_of_the_highest_filled_state_percent": {"C 2p": 56, "Cl 3p": 43, "the rest": 1}, "shares_of_the_lowest_empty_state_percent": {"C 2p": 87, "Cl 3p": 4, "the rest": 10}}, "ground_state": {"method": "r²SCAN+rVV10", "program": "our DFT code", "energy_above_hull_meV_per_atom": 159, "magnetic_order": "none"}, "notes_on_the_results": {"notes": ["Part of C 2p lies far down, among the s bands, which pull its lower mark down to −12.9 eV, and can pull its centre too, which comes out at −6.00 eV, so neither is given as a value.", "The remaining notes are on the crystal's structure and ground state.", "Its volume ends 6% smaller than in the measured structure from which it began. The calculation leaves out thermal and zero-point expansion."]}, "run_times": {"this_property": ["Our DFT code, r²SCAN+rVV10 single point with density of states (24 atoms, 63 k-points, 540-point k-mesh for the density of states): 33 s on 16 vCPUs (AMD EPYC)."]}}